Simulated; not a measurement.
{"formula": "InWO4F", "space_group": "C2/m", "property": "lattice thermal conductivity", "of": {"temperature_K": 300}, "method": {"name": "the phonons' Boltzmann equation by relaxation times, with three-phonon and isotope scattering, and wave-like tunnelling between branches, on forces from r²SCAN", "program": "The DFT code and phono3py 4.13, with our own scripts for the force constants", "known_error": "In our tests near 300 K, some in PBEsol, crystals that were too anharmonic for this method or had imaginary modes came out at 0.3 to 4 times the measured value."}, "notes": ["The crystal is taken as perfectly ordered, and any mixing of its elements on one kind of site, as in a solid solution, would usually lower the conductivity, and greatly if their masses differ widely.", "An element's sites are numbered in the order in which the structure lists them.", "Wavevectors q are in the reciprocal axes of the conventional cell.", "The values leave out spin–orbit coupling.", "The remaining notes are on the crystal's structure and ground state.", "In a wide-gap oxide of Ti, V, Nb, Ta, Mo or W, the gap in r²SCAN is typically 0 to 15% below the measured edge of absorption, by our tests."], "caution": "Some of these results are doubtful; see the notes after them.", "values": {"conductivity_W_per_m_K": null}, "structure": {"cell": {"a": 9.167, "b": 7.122, "c": 8.353, "beta": 118.08}, "sites": [["In", "4i", 0.1784, 0, 0.1911], ["W", "4i", 0.3625, 0, 0.7041], ["O", "4i", 0.2254, 0, 0.4672], ["O", "4i", 0.4315, 0, 0.2611], ["O", "8j", 0.1724, 0.2976, 0.1953], ["F", "4i", 0.0816, 0, 0.9074]], "relaxed_in": "r²SCAN", "starting_structure": "a calculated one from the Alexandria database"}, "ground_state": {"method": "r²SCAN", "program": "dft", "energy_above_hull_meV_per_atom": 29, "magnetic_order": "none"}, "notes_on_the_results": {"notes": ["The conductivity isn't settled, since the fitted force constants give imaginary phonons, among them one of 13i cm⁻¹ at q = (0, 0, 1/6) (in the Brillouin zone of C2/m), moving the atoms mostly along b, with 43% of its kinetic energy on W, 29% on O (14% on O3 and 10% on O2) and 25% on In, so the crystal may be unstable at 0 K in this method, though the error from the fit or the k-points can be as large in a soft mode.", "With the imaginary modes simply left out, phono3py gives 2.3 W/(m K) at 300 K, as a mean over directions, with principal values from 1.3 to 3.5. That is by relaxation times and tunnelling, and without four-phonon scattering. It may be far off, and counts as no value. In our test in DFT, five real crystals with modes of up to 110i cm⁻¹ came out at 0.3 to 1.9 times their measured conductivities.", "Its harmonic spectrum, by frozen waves, leaves it unsettled whether any mode is imaginary. The lowest came out at 10i cm⁻¹ at q = (0, 0, 1/5)."]}, "run_times": {"this_property": ["Drawing of randomly displaced supercells: 1 s on 4 vCPUs (AMD EPYC).", "r²SCAN single point, 82 runs: from 5 s (70 atoms, 4 k-points) to 31 s (70 atoms, 9 k-points) on 16 vCPUs, summing to 17 min.", "r²SCAN single point, 22 runs: from 10 s (42 atoms, 4 k-points) to 30 s (42 atoms, 9 k-points) on 4 vCPUs, summing to 7.7 min.", "r²SCAN DFPT permittivity and Born charges with their ground state (14 atoms, 45 k-points, further k-points of its own for the field's response): 19 s on 16 vCPUs (Intel Xeon).", "phono3py, harmonic phonons, after a fit of force constants to given forces (14 atoms, 490 q-points): 56 s on 16 vCPUs (AMD EPYC).", "phono3py, phonon Boltzmann transport by relaxation times with three-phonon scattering, after a fit of force constants to given forces (14 atoms, 490 q-points): 3.1 min on 16 vCPUs (Intel Xeon).", "Together these used 6.3 vCPU-hours."]}}